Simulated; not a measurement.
{"series": "Core levels after adsorption of the compounds MF4 on bare monoclinic ZrO₂(-111)", "what_changes": "the central atom M", "about": "These values are gathered from the members' own records, and the series may have further members that aren't given here. A pair of members is compared in the methods that have both. The methods disagree on it if two put it in opposite orders, each by more than any stated margin, and it's otherwise too close to tell if one is within that margin. Signs are counted likewise. A percentage is null where the mean size is within the margin. Agreement between methods doesn't show that they're right.", "quantities": [{"quantity": "F 1s binding energy from the clean face's vacuum level, in eV", "methods_and_checks": ["Plane-wave PAW DFT in VASP 6.6.1, as the difference of total energies with and without a core hole, corrected on a surface for the hole's periodic images. Each functional takes the same structure, which r²SCAN+rVV10 in our DFT code relaxed, mostly from a learned potential's proposal. Each element's binding energies are tied to one measured line, so the functionals' agreement on their size shows little, and it's their changes between members that test them. The runs have a frozen core, and on our test molecules r²SCAN's 2p shifts of Al, Si, P and S were on average 6 to 7% larger than all-electron PySCF's, by up to 0.6 eV, and some metals' were off by as large a share or more. A small shift whose initial- and final-state parts nearly cancel can be off by a larger one. A member with unlike atoms of an element gives the sort that its note names. Unless the quantity names an element, that atom can be of another element from one member to the next, as the one that binds comes first. Outside metals each face has its own zero, its vacuum level, so a change of binding energy between faces includes that of their potentials, and spectra wouldn't show it as it stands. Members can differ in their site and coverage, and their own records have the known errors."], "members": [{"member": "CF4", "note": "1s of F in CF4, bonded to C, and to Zr of the surface; its sort is unchecked against measurements", "r²SCAN": 694.79, "HSE06": 694.82, "PBEsol": 694.62}, {"member": "SiF4", "note": "1s of F in SiF4, bonded to Si, and to Zr of the surface; the mean of 1 at 690.55 and 1 at 691.84 in r²SCAN; its sort is unchecked against measurements", "r²SCAN": 691.2, "HSE06": 691.15, "PBEsol": 691.14}], "agreement": {"margin": 0.1, "all methods": {"on_each_member's_sign": {"agree": 2, "disagree": 0}, "on_each_pair's_order": {"agree": 1, "disagree": 0}}, "HSE06 against r²SCAN": {"on_each_member's_sign": {"agree": 2, "disagree": 0}, "on_each_pair's_order": {"agree": 1, "disagree": 0}, "mean_difference": -0.01, "mean_absolute_difference_as_percent_of_the_mean_size": 0.0, "mean_absolute_difference_in_changes_between_members_as_percent_of_their_mean_size": 2.2}, "PBEsol against r²SCAN": {"on_each_member's_sign": {"agree": 2, "disagree": 0}, "on_each_pair's_order": {"agree": 1, "disagree": 0}, "mean_difference": -0.115, "mean_absolute_difference_as_percent_of_the_mean_size": 0.0, "mean_absolute_difference_in_changes_between_members_as_percent_of_their_mean_size": 3.1}}}, {"quantity": "shift of the named atom's line from the free molecule's, in eV", "methods_and_checks": ["Plane-wave PAW DFT in VASP 6.6.1, as the difference of total energies with and without a core hole, corrected on a surface for the hole's periodic images. Each functional takes the same structure, which r²SCAN+rVV10 in our DFT code relaxed, mostly from a learned potential's proposal. Each element's binding energies are tied to one measured line, so the functionals' agreement on their size shows little, and it's their changes between members that test them. The runs have a frozen core, and on our test molecules r²SCAN's 2p shifts of Al, Si, P and S were on average 6 to 7% larger than all-electron PySCF's, by up to 0.6 eV, and some metals' were off by as large a share or more. A small shift whose initial- and final-state parts nearly cancel can be off by a larger one. A member with unlike atoms of an element gives the sort that its note names. Unless the quantity names an element, that atom can be of another element from one member to the next, as the one that binds comes first. Outside metals each face has its own zero, its vacuum level, so a change of binding energy between faces includes that of their potentials, and spectra wouldn't show it as it stands. Members can differ in their site and coverage, and their own records have the known errors."], "members": [{"member": "CF4", "note": "1s of F in CF4, bonded to C, and to Zr of the surface; counted from free CF4's F bonded to C; its sort is unchecked against measurements", "r²SCAN": -0.61, "HSE06": -0.6, "PBEsol": -0.71}, {"member": "SiF4", "note": "2p3/2 of Si in SiF4, bonded to 4 F, and to O of the surface; counted from free SiF4's Si bonded to 4 F; its sort is unchecked against measurements", "r²SCAN": -3.19, "HSE06": -3.2, "PBEsol": -3.21}], "agreement": {"margin": 0.1, "all methods": {"on_each_member's_sign": {"agree": 2, "disagree": 0}, "on_each_pair's_order": {"agree": 1, "disagree": 0}}, "HSE06 against r²SCAN": {"on_each_member's_sign": {"agree": 2, "disagree": 0}, "on_each_pair's_order": {"agree": 1, "disagree": 0}, "mean_difference": 0.0, "mean_absolute_difference_as_percent_of_the_mean_size": 0.5, "mean_absolute_difference_in_changes_between_members_as_percent_of_their_mean_size": 0.8}, "PBEsol against r²SCAN": {"on_each_member's_sign": {"agree": 2, "disagree": 0}, "on_each_pair's_order": {"agree": 1, "disagree": 0}, "mean_difference": -0.06, "mean_absolute_difference_as_percent_of_the_mean_size": 3.2, "mean_absolute_difference_in_changes_between_members_as_percent_of_their_mean_size": 3.1}}}, {"quantity": "shift from the substrate's own line, of a surface atom that the species has changed, in eV", "methods_and_checks": ["Plane-wave PAW DFT in VASP 6.6.1, as the difference of total energies with and without a core hole, corrected on a surface for the hole's periodic images. Each functional takes the same structure, which r²SCAN+rVV10 in our DFT code relaxed, mostly from a learned potential's proposal. Each element's binding energies are tied to one measured line, so the functionals' agreement on their size shows little, and it's their changes between members that test them. The runs have a frozen core, and on our test molecules r²SCAN's 2p shifts of Al, Si, P and S were on average 6 to 7% larger than all-electron PySCF's, by up to 0.6 eV, and some metals' were off by as large a share or more. A small shift whose initial- and final-state parts nearly cancel can be off by a larger one. A member with unlike atoms of an element gives the sort that its note names. Unless the quantity names an element, that atom can be of another element from one member to the next, as the one that binds comes first. Outside metals each face has its own zero, its vacuum level, so a change of binding energy between faces includes that of their potentials, and spectra wouldn't show it as it stands. Members can differ in their site and coverage, and their own records have the known errors."], "members": [{"member": "CF4", "note": "3d5/2 of surface Zr bonded to 6 O, and to F of the species; its sort is unchecked against measurements", "r²SCAN": 0.2, "HSE06": 0.22, "PBEsol": 0.19}, {"member": "SiF4", "note": "3d5/2 of surface Zr bonded to 6 O, and to F of the species; its sort is unchecked against measurements", "r²SCAN": 0.18, "HSE06": 0.2, "PBEsol": 0.17}], "agreement": {"margin": 0.1, "all methods": {"on_each_member's_sign": {"agree": 2, "disagree": 0}, "on_each_pair's_order": {"agree": 0, "disagree": 0, "too_close_to_tell": 1}}, "HSE06 against r²SCAN": {"on_each_member's_sign": {"agree": 2, "disagree": 0}, "on_each_pair's_order": {"agree": 0, "disagree": 0, "too_close_to_tell": 1}, "mean_difference": 0.02, "mean_absolute_difference_as_percent_of_the_mean_size": 10.5, "mean_absolute_difference_in_changes_between_members_as_percent_of_their_mean_size": null}, "PBEsol against r²SCAN": {"on_each_member's_sign": {"agree": 2, "disagree": 0}, "on_each_pair's_order": {"agree": 0, "disagree": 0, "too_close_to_tell": 1}, "mean_difference": -0.01, "mean_absolute_difference_as_percent_of_the_mean_size": 5.3, "mean_absolute_difference_in_changes_between_members_as_percent_of_their_mean_size": null}}}]}